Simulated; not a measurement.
{"series": "Reductive elimination of H–OtBu from MH3(OtBu), in the gas", "what_changes": "the central atom, M", "about": "These values are gathered from the members' own records, and the series may have further members that aren't given here. A pair of members is compared in the methods that have both. The methods disagree on it if two put it in opposite orders, each by more than any stated margin, and it's otherwise too close to tell if one is within that margin. Signs are counted likewise. A percentage is null where the mean size is within the margin. Agreement between methods doesn't show that they're right.", "quantities": [{"quantity": "the reaction's enthalpy at 298 K, in kJ/mol", "methods_and_checks": ["Single points, in Gaussian bases, on PBE0-D3(BJ) structures, with shared vibrational and spin–orbit terms. CCSD(T) is in a triple-zeta basis, with MP2's correction to quadruple zeta. A member may never have been made. The check that follows covers only the members that are marked as within it. On 16 measured enthalpies of reductive elimination (of H2, CH4, SiH4 or a halogen, mostly from groups 13 and 14), ωB97M-V is off by a mean of 11 kJ/mol (3.7%), and passes the marks that were set beforehand."], "members": [{"member": "SiH3(OtBu)", "ωB97M-V": 306.3, "PBE0-D3(BJ)": 314.2, "r²SCAN-D4": 328.0, "ωB97M(2)": 311.1, "CCSD(T)": 309.5}, {"member": "GeH3(OtBu)", "ωB97M-V": 158.7, "PBE0-D3(BJ)": 168.3, "r²SCAN-D4": 180.8, "ωB97M(2)": 171.9, "CCSD(T)": 166.4}, {"member": "SnH3(OtBu)", "ωB97M-V": 90.7, "PBE0-D3(BJ)": 90.7, "r²SCAN-D4": 101.5, "ωB97M(2)": 96.3, "CCSD(T)": 88.8}], "agreement": {"margin": 4.0, "all methods": {"on_each_member's_sign": {"agree": 3, "disagree": 0}, "on_each_pair's_order": {"agree": 3, "disagree": 0}}, "PBE0-D3(BJ) against ωB97M-V": {"on_each_member's_sign": {"agree": 3, "disagree": 0}, "on_each_pair's_order": {"agree": 3, "disagree": 0}, "mean_difference": 5.83, "mean_absolute_difference_as_percent_of_the_mean_size": 3.1, "mean_absolute_difference_in_changes_between_members_as_percent_of_their_mean_size": 4.5}, "r²SCAN-D4 against ωB97M-V": {"on_each_member's_sign": {"agree": 3, "disagree": 0}, "on_each_pair's_order": {"agree": 3, "disagree": 0}, "mean_difference": 18.2, "mean_absolute_difference_as_percent_of_the_mean_size": 9.8, "mean_absolute_difference_in_changes_between_members_as_percent_of_their_mean_size": 5.2}, "ωB97M(2) against ωB97M-V": {"on_each_member's_sign": {"agree": 3, "disagree": 0}, "on_each_pair's_order": {"agree": 3, "disagree": 0}, "mean_difference": 7.87, "mean_absolute_difference_as_percent_of_the_mean_size": 4.2, "mean_absolute_difference_in_changes_between_members_as_percent_of_their_mean_size": 3.9}, "CCSD(T) against ωB97M-V": {"on_each_member's_sign": {"agree": 3, "disagree": 0}, "on_each_pair's_order": {"agree": 3, "disagree": 0}, "mean_difference": 3.0, "mean_absolute_difference_as_percent_of_the_mean_size": 2.3, "mean_absolute_difference_in_changes_between_members_as_percent_of_their_mean_size": 4.5}}}, {"quantity": "the saddle point's enthalpy over the separate reactants at 298 K, in kJ/mol", "methods_and_checks": ["Single points, in Gaussian bases, on PBE0-D3(BJ) structures, with shared vibrational and spin–orbit terms. CCSD(T) is in a triple-zeta basis, with MP2's correction to quadruple zeta. A member may never have been made. The check that follows covers only the members that are marked as within it. A check on 9 measured activation energies (of β-hydride elimination from alkyls of B, Al and Ga, and of the decay of SiH4, Si2H6 and GeH4) missed its marks, as only 5 gave a saddle in PBE0. With ωB97M-V added for such saddles, 9 of the same cases give one, and ωB97M-V is off by a mean of 10 kJ/mol (6.3%), and most on Si2H6, whose saddle lies under its products. Its changes between like molecules are 83% off, and too few are clear for a verdict."], "members": [{"member": "SiH3(OtBu)", "ωB97M-V": 312.4, "PBE0-D3(BJ)": 300.2, "r²SCAN-D4": 297.3, "ωB97M(2)": 316.8, "CCSD(T)": 316.8}, {"member": "GeH3(OtBu)", "ωB97M-V": 231.6, "PBE0-D3(BJ)": 221.3, "r²SCAN-D4": 212.6, "ωB97M(2)": 234.8, "CCSD(T)": 231.1}, {"member": "SnH3(OtBu)", "ωB97M-V": 198.5, "PBE0-D3(BJ)": 183.7, "r²SCAN-D4": 173.7, "ωB97M(2)": 196.8, "CCSD(T)": 190.8}], "agreement": {"margin": 4.0, "all methods": {"on_each_member's_sign": {"agree": 3, "disagree": 0}, "on_each_pair's_order": {"agree": 3, "disagree": 0}}, "PBE0-D3(BJ) against ωB97M-V": {"on_each_member's_sign": {"agree": 3, "disagree": 0}, "on_each_pair's_order": {"agree": 3, "disagree": 0}, "mean_difference": -12.4, "mean_absolute_difference_as_percent_of_the_mean_size": 5.0, "mean_absolute_difference_in_changes_between_members_as_percent_of_their_mean_size": 4.0}, "r²SCAN-D4 against ωB97M-V": {"on_each_member's_sign": {"agree": 3, "disagree": 0}, "on_each_pair's_order": {"agree": 3, "disagree": 0}, "mean_difference": -19.6, "mean_absolute_difference_as_percent_of_the_mean_size": 7.9, "mean_absolute_difference_in_changes_between_members_as_percent_of_their_mean_size": 8.5}, "ωB97M(2) against ωB97M-V": {"on_each_member's_sign": {"agree": 3, "disagree": 0}, "on_each_pair's_order": {"agree": 3, "disagree": 0}, "mean_difference": 1.97, "mean_absolute_difference_as_percent_of_the_mean_size": 1.3, "mean_absolute_difference_in_changes_between_members_as_percent_of_their_mean_size": 5.4}, "CCSD(T) against ωB97M-V": {"on_each_member's_sign": {"agree": 3, "disagree": 0}, "on_each_pair's_order": {"agree": 3, "disagree": 0}, "mean_difference": -1.27, "mean_absolute_difference_as_percent_of_the_mean_size": 1.7, "mean_absolute_difference_in_changes_between_members_as_percent_of_their_mean_size": 10.6}}}]}